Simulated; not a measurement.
{"property": "capture of carriers at a defect's level", "host": "Hf₀.₅Zr₀.₅O₂ in hafnia's polar orthorhombic form, with Hf and Zr in alternate (001) planes", "formula": "HfZrO4", "space_group": "Pc", "defect": "Mg on a site of Hf next to Sc on a site of Hf", "symbol": "Mg_Hf–Sc_Hf", "level": "(-1/-2)", "series": ["Capture at the levels of Mg_Hf–Sc_Hf in Hf₀.₅Zr₀.₅O₂ in hafnia's polar orthorhombic form, with Hf and Zr in alternate (001) planes", "Capture at the (-1/-2) level of Mg_Hf in Hf₀.₅Zr₀.₅O₂ in hafnia's polar orthorhombic form, with Hf and Zr in alternate (001) planes, alone and with a neighbouring defect", "Capture at the (-1/-2) level of Sc_Hf in Hf₀.₅Zr₀.₅O₂ in hafnia's polar orthorhombic form, with Hf and Zr in alternate (001) planes, alone and with a neighbouring defect"], "method": "Every value is calculated by DFT, and not measured, in our plane-wave PAW DFT code. Each is under its method's name: the screened hybrid HSE06; DD-r²SCAN, which is r²SCAN with a share of 1/ε∞ = 0.205 of unscreened exact exchange; the middle-range hybrid HISS; or plain r²SCAN, whose gap is too narrow. The cell has 144 sites, on r²SCAN's lattice, with one mean-value k-point and smooth cutoffs centred on 510 eV (HSE06 and HISS) and 540 eV (DD-r²SCAN and r²SCAN). Each charge's start came from a search of many sites, shapes and spins in r²SCAN and HSE06, on an earlier build. HSE06 relaxed those starts. To find two states that a downhill path joins, one charge's structure is then given the other charge and relaxed. Each method relaxed both states at those spins, and followed each along the line through the minima, with closed shells kept unpolarised. Lower electronic states were searched for at both minima's structures, and not at the other points. The points take a looser SCF tolerance than the default, which moved a test's energy by under 0.2 meV. Where the carrier leaves its orbital on the defect, the difference of the two curves is extended as a straight line. Levels have Kumagai and Oba's correction (Phys. Rev. B 89, 195205), and count from that method's own band edges. The ions beyond the cell are added, as a second vibration that a point charge displaces, to the relaxation energies, Huang–Rhys factors, light, barriers and cross-sections. Cross-sections follow Alkauskas, Yan and Van de Walle (Phys. Rev. B 90, 075202), on each method's anharmonic curves. All take HSE06's electron–phonon coupling with the bands within 26 meV of the edge, uncorrected for the cell's charge, and a point charge's Sommerfeld factor at HSE06's harmonic mean mass. That analysis is by our own code. There is no spin–orbit coupling, dispersion term, vibrational entropy or narrowing of the gap by vibrations.", "lab_check": {"result": "This kind missed most of the marks that were set before it was compared with measurements. Only its levels passed. The figures are HSE06's, mostly for Si, Ge and GaN, and no gate oxide or silicon nitride was checked.", "levels": "Passed in HSE06 and DD-r²SCAN, and missed in the other two. 55 of 57 were found, and missed by 0.13 eV on average (10% of the gap), and by up to 0.67. DD-r²SCAN's missed by 0.13, HISS's by 0.18 and r²SCAN's by 0.28. Differences within a host missed by 0.14 eV, which is 90% of their mean size, though those over 0.2 eV had the right sign in 93% of pairs. The only three in oxides (Ga₂O₃ and ZnO) were all about 0.4 eV too shallow (34 to 71% of their depth). HSE06's gaps of GaN and AlN are 8% too narrow, and the other hybrids' 5 to 16% too wide. Oxides' gaps may be further off.", "relaxation_energies": "Missed. 20 were too large by 0.17 eV on average (53% of the measured mean), as an offset and not a factor, and the other hybrids' were larger still. In GaN about 0.07 eV of that comes from how the measured ones are defined. Changes within a host were good to 28%, and those over 0.1 eV had the right sign in 96% of pairs. Ten phonon energies were 37% too low, largely as they leave out the ions beyond the cell.", "light": "Missed. All 16 energies were too low, by 0.45 eV on average (17%; DD-r²SCAN's missed by 12% and HISS's by 11%) and by up to 1.3 in ZnO, though changes over 0.2 eV within a host all had the right sign. Ten widths in GaN were within 11% on average, but their order was unreliable.", "cross_sections": "Missed badly. 30 of 44 got a value. The 16 that release under three times their relaxation energy were off by a median factor of 10, and by up to 10⁵. The other 14 were off by a median factor of about 6,000, and by up to 10¹⁰ or more, nearly all too low, as were all 7 at attractive centres.", "barriers": "Missed. The cross-sections' own had a value for only 11, which missed by 0.02 eV on average, or as much as their size. Of the 16 classical barriers on the curves, 8 were under 0.1 eV, and the rest were 0.12 to 2.3 eV. So a high barrier or a small cross-section here doesn't show that the real capture is slow."}, "known_error": "A random sample, of 69 levels of 25 defects, was repeated in HSE06 in a cell about twice as large, at one k-point. In gaps over 2 eV the levels moved by 0.3% of the gap on average, the relaxation energies by 1.5% of their mean and the barriers by 5% of theirs. In narrower gaps those were 1.3%, 7% and 27%, the last mostly in a few cases. Cross-sections typically moved under twofold, but at worst by over 10⁵ (in Ge). By the later, fuller set of those repeats, about one in nine distances between the minima, and one in seven Huang–Rhys factors, moved by 10% or more. Searching 26 crossings in all coordinates changed their barriers by about 20% of their mean, and lowered 5 by over 0.1 eV. In a small cell, VASP's HSE06 repeated 172 sums of the two relaxation energies to 0.3% of their mean in the wider gaps, and to 0.5% in the narrower. In one more it ended in another electronic state, and was 55% higher. A barrier that rests on an extended curve is rough. Searching 61 defects again, with three times the random moves, found a lower state at 7 of their 183 stable charges (4%).", "definitions": "Q is the mass-weighted distance along the straight line from the higher charge's minimum (x = 0) to the lower's (x = 1). A charge's relaxation energy is its energy at the other's structure above its own minimum. Its phonon energy is from the cell's curvature along Q about that minimum, and its Huang–Rhys factor counts the phonons in its relaxation. A barrier on the curves is the least classical energy at which the two states meet, with the carrier at its band's edge. Tunnelling or a crossing off the line can make a real activation energy far lower, and a repulsive centre's field adds to it. Marcus's is (released − λ)²/4λ, for the mean relaxation energy λ, where the two are within twofold. A capture is inverted if it releases more than the final charge's relaxation energy. Light's energies are vertical ones, between the level and that band's edge. They're given where they lie in the gap and both charges keep the carrier on the defect, and don't show that it glows. A width is at half height, for a Gaussian. It takes one vibration along the line for all those in the cell, and so is narrower than they would give wherever soft and stiff ones both take part. A cross-section is for direct capture by many phonons alone, into one final structure, and is the coefficient over √(3kT/m), with the density-of-states mass. It leaves out capture through excited or hydrogen-like states, other vibrations, Auger capture and light, so a real one can be far larger. The carrier is taken to be in its band, though many oxides trap holes by themselves. A host's atom between the sites, with an empty site beside it, has sometimes just swung aside by about 1 Å, with its bonds whole. A small v is a vacancy.", "notes_with_values_in_HSE06_unless_they_name_another_method": ["In this host HSE06 traps a hole with no defect, about 0.35 eV from its band's edge. So a defect binds one only by as much as its level is deeper than that.", "Some of these results are doubtful; see the notes after them."], "band_gap_eV": {"HSE06": 5.62, "DD-r²SCAN": 6.33, "HISS": 6.49, "r²SCAN": 4.47}, "level_above_valence_band_eV": {"HSE06": 2.0, "DD-r²SCAN": 2.1, "HISS": 2.5, "r²SCAN": 0.97}, "distance_between_the_minima_u½Å": {"HSE06": 5.47, "DD-r²SCAN": 5.41, "HISS": 5.49, "r²SCAN": 5.3}, "longest_move_of_an_atom_Å": {"HSE06": 0.96, "DD-r²SCAN": 0.95, "HISS": 0.98, "r²SCAN": 0.92}, "part_of_each_relaxation_energy_from_ions_beyond_the_cell_eV": 0.29, "states": [{"charge": -1, "net_spin_μB": 0, "structure_in_HSE06": "One Sc lies on a 7-fold site of Hf, with 6 O at 2.01 to 2.26 Å. One Mg lies 0.31 Å from a 7-fold site of Hf, with 7 O at 1.98 to 2.37 Å. Those two atoms are 4.09 Å apart. Of the host's other atoms, these have drawn together: O–O from 2.72 to 1.46 Å.", "relaxation_is_a_rough_one_from_an_extended_curve_in": "HSE06 and DD-r²SCAN", "relaxation_energy_eV": {"HSE06": 3.01, "DD-r²SCAN": 3.1, "HISS": 3.83, "r²SCAN": 1.64}, "phonon_energy_meV": {"HSE06": 81, "DD-r²SCAN": 81, "HISS": 89, "r²SCAN": 72}, "Huang_Rhys_factor": {"HSE06": 37.0, "DD-r²SCAN": 38.0, "HISS": 43.0, "r²SCAN": 22.0}}, {"charge": -2, "net_spin_μB": 1, "structure_in_HSE06": "One Sc lies on a 7-fold site of Hf, with 7 O at 2.05 to 2.33 Å. One Mg lies on a 7-fold site of Hf, with 7 O at 2.09 to 2.53 Å. Those two atoms are 3.92 Å apart.", "relaxation_is_a_rough_one_from_an_extended_curve_in": "HSE06, HISS and r²SCAN", "relaxation_energy_eV": {"HSE06": 4.22, "DD-r²SCAN": 4.25, "HISS": 4.83, "r²SCAN": 3.89}, "phonon_energy_meV": {"HSE06": 32, "DD-r²SCAN": 34, "HISS": 36, "r²SCAN": 30}, "Huang_Rhys_factor": {"HSE06": 130.0, "DD-r²SCAN": 120.0, "HISS": 130.0, "r²SCAN": 120.0}}], "electron_capture": {"reaction": "Mg_Hf–Sc_Hf(-1) + e⁻ → Mg_Hf–Sc_Hf(-2)", "centre": "repulsive", "energy_released_eV": {"HSE06": 3.61, "DD-r²SCAN": 4.23, "HISS": 4.0, "r²SCAN": 3.49}, "barrier_rests_on_an_extended_curve_in": "HSE06, DD-r²SCAN, HISS and r²SCAN", "barrier_on_the_curves_eV": {"HSE06": 0.04, "DD-r²SCAN": 0.0, "HISS": 0.06, "r²SCAN": 0.02}, "Marcus's_barrier_eV": {"HSE06": 0.0, "DD-r²SCAN": 0.02, "HISS": 0.01}, "no_cross_section": "No usable electron–phonon coupling was obtained."}, "hole_capture": {"reaction": "Mg_Hf–Sc_Hf(-2) + h⁺ → Mg_Hf–Sc_Hf(-1)", "centre": "attractive", "energy_released_eV": {"HSE06": 2.0, "DD-r²SCAN": 2.1, "HISS": 2.5, "r²SCAN": 0.97}, "Marcus's_barrier_eV": {"HSE06": 0.18, "DD-r²SCAN": 0.17, "HISS": 0.19}, "no_cross_section": "No usable electron–phonon coupling was obtained."}, "agreement_between_methods": {"the_level_lies": {"in the gap's lower half": "HSE06, DD-r²SCAN, HISS and r²SCAN"}, "the_lower_barrier_on_the_curves_is": {"the electron's": "HSE06, DD-r²SCAN, HISS and r²SCAN"}, "the_electron's_capture_is": {"not inverted": "HSE06, DD-r²SCAN, HISS and r²SCAN"}, "the_hole's_capture_is": {"not inverted": "HSE06, DD-r²SCAN, HISS and r²SCAN"}, "range_of_λ_among_the_hybrids_as_percent_of_its_mean": 18}, "atoms_in_HSE06": {"orbital_that_takes_the_carrier": "By Löwdin's projections at x = 0.44 and one k-point, which can make like atoms differ, it has 48% on O1 (mostly p) and 34% on O12 (mostly p), and 2% on the half of the atoms that is furthest from the defect.", "bonds_and_near_distances_that_change_most_Å_from_-1_to_-2": ["O12–O1 1.459 → 2.665", "O1–Sc1 3.268 → 2.272", "Zr2–O12 2.892 → 3.216", "Zr1–O12 2.304 → 2.079", "O12–Mg1 2.332 → 2.157", "O13–Mg1 2.374 → 2.531"], "columns": "atom | place at x = 0, in Å from the defect's middle | move to x = 1, in Å | moments at x = 0 and 1, in μB | Bader charges likewise", "nearest_atoms": ["Sc1 | -1.39 -1.50 -0.04 | 0.11 0.04 -0.04 | 0.00 0.00 | 2.17 2.18", "Mg1 | 1.39 1.50 0.04 | 0.09 -0.19 -0.05 | 0.00 0.01 | 1.77 1.77", "O1 | 1.44 -0.18 -1.00 | -0.95 -0.12 0.10 | 0.00 0.81 | -0.76 -0.88", "O2 | -0.04 2.31 1.14 | 0.03 -0.04 -0.04 | 0.00 0.00 | -1.42 -1.41", "O3 | -2.69 -2.47 1.15 | 0.03 0.01 -0.02 | 0.00 0.00 | -1.37 -1.38", "O4 | -2.06 0.24 -0.88 | -0.03 0.01 -0.01 | 0.00 0.06 | -1.39 -1.36", "O5 | 2.65 2.67 1.16 | 0.01 -0.03 0.00 | 0.00 0.00 | -1.42 -1.41", "O6 | -0.69 -0.42 1.64 | -0.04 -0.04 0.10 | 0.00 0.00 | -1.36 -1.35", "O7 | -0.16 -2.59 -1.41 | -0.02 -0.19 -0.02 | 0.00 0.00 | -1.41 -1.40", "O8 | 2.50 2.62 -1.45 | -0.01 0.05 0.01 | 0.00 0.00 | -1.42 -1.42", "O9 | 1.93 0.27 1.79 | 0.00 -0.04 -0.03 | 0.00 0.01 | -1.37 -1.39", "O10 | -0.02 -2.83 1.13 | 0.03 0.02 -0.01 | 0.00 0.00 | -1.39 -1.39", "O11 | -2.89 -2.48 -1.42 | 0.01 -0.01 -0.02 | 0.00 0.00 | -1.38 -1.38", "O12 | 2.88 0.04 -1.00 | 0.22 0.17 0.09 | 0.00 0.03 | -0.81 -1.38", "O13 | -0.26 2.32 -1.46 | -0.02 0.03 -0.04 | 0.00 0.01 | -1.39 -1.37", "Zr1 | 3.66 1.31 -2.76 | -0.02 -0.08 0.12 | 0.00 0.00 | 2.74 2.74", "Zr2 | 1.16 -1.46 -2.78 | -0.10 0.00 0.03 | 0.00 0.01 | 2.73 2.73", "Hf1 | 4.05 -1.55 -0.14 | -0.04 0.14 -0.03 | 0.00 0.00 | 2.77 2.76"]}, "curves_in_HSE06": {"columns": "x | Q in u½Å | the cell's energy in eV above its own minimum, of Mg_Hf–Sc_Hf(-1) | of Mg_Hf–Sc_Hf(-2). Brackets mark a point that the curve leaves out, as one charge's electrons are changing their state there or before it, and a dash one that wasn't obtained.", "points": ["-0.27 | -1.47 | 2.667 | –", "-0.21 | -1.16 | 1.454 | –", "-0.15 | -0.83 | 0.636 | –", "-0.10 | -0.56 | 0.251 | (4.016)", "0.00 | 0.00 | 0.000 | (3.665)", "0.11 | 0.61 | 0.188 | 2.736", "0.22 | 1.22 | 0.604 | 1.785", "0.33 | 1.82 | 1.096 | 1.116", "0.44 | 2.43 | 1.577 | 0.686", "0.56 | 3.04 | 1.989 | 0.417", "0.67 | 3.65 | 2.301 | 0.250", "0.78 | 4.25 | 2.497 | 0.134", "0.89 | 4.86 | 2.607 | 0.041", "1.00 | 5.47 | (2.678) | 0.000", "1.21 | 6.64 | (2.888) | 0.217", "1.35 | 7.38 | (3.217) | 0.628", "1.50 | 8.21 | (3.943) | 1.446", "1.64 | 8.97 | – | 2.673"]}, "host_crystal": {"primitive_cell_Å": ["0.0000 5.0511 0.0000", "-0.0077 0.0000 5.0781", "5.2654 0.0000 -0.0080"], "supercell_matrix": [[-2, 1, -1], [1, -2, -1], [-1, -2, 1]], "nearest_image_Å": 12.5, "means_over_directions_in_r²SCAN": {"optical_permittivity": 4.88, "static_permittivity": 23.6, "mean_longitudinal_optical_phonon_meV": 83}, "masses_of_one_band_and_valley_in_HSE06": {"electron": {"density_of_states": 1.8, "harmonic_mean": 1.8}, "hole": {"density_of_states": 2.5, "harmonic_mean": 1.7}}}, "notes_on_the_results": {"notes_with_values_in_HSE06_unless_they_name_another_method": ["At the other charge's structure Mg_Hf–Sc_Hf(-1) has a lower electronic state than the one whose values are given: by 1.38 eV in HISS (net spin 2 μB) and 0.46 eV in r²SCAN (net spin 2 μB).", "Mg_Hf–Sc_Hf(-2) is never the lowest charge (a negative U), by at least 0.31 eV: -1 and -3 are equal at 1.70 eV from the valence band's edge.", "When the lowest Mg_Hf–Sc_Hf(-1) was given an electron, it relaxed to a state 0.07 eV above the lowest Mg_Hf–Sc_Hf(-2).", "In HSE06, DD-r²SCAN, HISS and r²SCAN an atom moves by over 0.6 Å, so one straight vibration describes the change only roughly.", "In DD-r²SCAN the carrier changes its orbital on the defect between the minima. The curves keep to one orbital, so barriers beyond that change are less sure.", "In r²SCAN the relaxation energy of Mg_Hf–Sc_Hf(-1) is from a calculated point that the curves leave out, where the carrier has partly spread. The extended curve passes above it, at 2.14 eV, since the spreading lowers that point and the extension can overshoot."]}, "run_times": ["HSE06 relaxation and search for lower electronic states in our DFT code, 4 runs (144 atoms): 30 to 54 s each on one H100.", "HSE06 in our DFT code: both charges' relaxations, the points of both curves, and the searches for lower electronic states (144 atoms): 303 s on one H100.", "HSE06 relaxation of the perfect supercell, and band edges in the primitive cell, in our DFT code (144 atoms): 24 s on one H200.", "HSE06 electron–phonon couplings with the band edges in our DFT code (144 atoms): 60 s on one H100.", "DD-r²SCAN in our DFT code: both charges' relaxations, the points of both curves, and the searches for lower electronic states (144 atoms): 398 s on one H100.", "DD-r²SCAN relaxation of the perfect supercell, and band edges in the primitive cell, in our DFT code (144 atoms): 24 s on one H200.", "HISS in our DFT code: both charges' relaxations, the points of both curves, and the searches for lower electronic states (144 atoms): 516 s on one H100.", "HISS relaxation of the perfect supercell, and band edges in the primitive cell, in our DFT code (144 atoms): 34 s on one H200.", "r²SCAN in our DFT code: both charges' relaxations, the points of both curves, and the searches for lower electronic states (144 atoms): 1,380 s on 32 vCPUs (AMD EPYC 9755).", "r²SCAN relaxation of the perfect supercell, and band edges in the primitive cell, in our DFT code (144 atoms): 17 s on 32 vCPUs (AMD EPYC)."]}